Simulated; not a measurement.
{"formula": "LaAgIn", "space_group": "P-62m", "property": "electric field gradients and quadrupole couplings", "method": {"name": "r²SCAN", "program": "dft", "known_error": "In our tests on 74 crystals, 83 quadrupole couplings of various elements lay typically 10% from the measured ones, and within 25% four times in five, though small ones can be far off."}, "notes": ["The gradients are for atoms at rest. Vzz is the tensor's principal value of largest size. A coupling is the size of eQVzz/h, for the isotope's tabulated quadrupole moment Q (Stone, IAEA, INDC(NDS)-0833, 2021). A site's number counts its element's sites in the structure's order.", "Spin–orbit coupling is left out, which can move the gradients at and beside In. In our tests it moved some heavy elements' by next to nothing, and Bi's in Bi₂Se₃ by over half."], "caution": "Some of these results are doubtful; see the notes after them.", "values": {"sites": {"La": {"Vzz_1e21_V_per_m2": 2.06, "asymmetry": 0.8, "isotope": "139La", "quadrupole_coupling_size_MHz": 10.2, "highest_NQR_line_MHz": 2.05}, "Ag1": {"Vzz_1e21_V_per_m2": -3.08, "asymmetry": 0.0}, "Ag2": {"Vzz_1e21_V_per_m2": 10.2, "asymmetry": 0.0}, "In": {"Vzz_1e21_V_per_m2": 6.96, "asymmetry": 0.23, "Vzz_axis": "at right angles to c", "isotope": "115In", "quadrupole_coupling_size_MHz": 130, "highest_NQR_line_MHz": 21.5}}}, "structure": {"cell": {"a": 7.834, "c": 4.386}, "sites": [["La", "3f", 0.4161, 0, 0], ["Ag", "1a", 0, 0, 0], ["Ag", "2d", "1/3", "2/3", 0.5], ["In", "3g", 0.7556, 0, 0.5]], "relaxed_in": "r²SCAN", "starting_structure": "a calculated one from the Open Quantum Materials Database"}, "ground_state": {"method": "r²SCAN", "program": "dft", "energy_above_hull_meV_per_atom": 26, "magnetic_order": "none"}, "notes_on_the_results": {"notes": ["By Löwdin's projections, In's p orbital along the axis of Vzz holds 0.74 electrons, and the two across it 0.87 each on average. These counts move charge from anions to cations, so they compare only between sites with like neighbours, and to about 0.03 electron. In our tests an imbalance of under 0.2 electron followed the gradient poorly.", "At La, Ag1 and Ag2, a coarser mesh of k-points may change the gradient by up to a quarter, or by 0.04 × 10²¹ V/m² where it is small.", "The remaining notes are on the crystal's structure and ground state.", "The crystal lies 26 meV per atom above another structure of this formula, one from Alexandria in space group Imm2."]}, "run_times": {"this_property": ["r²SCAN single point with electric field gradients (9 atoms, 2,299 k-points): 27 s on 16 vCPUs (AMD EPYC).", "r²SCAN single point with electric field gradients (9 atoms, 960 k-points): 50 s on 4 vCPUs (AMD EPYC).", "r²SCAN single point (9 atoms, 539 k-points): 57 s on 4 vCPUs (AMD EPYC).", "Together these used 14 vCPU-minutes."]}}